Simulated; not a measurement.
{"material": "amorphous Nb₄₇Ti₃₄Te₁₉ oxide", "family": "optical oxide films and glasses", "design": {"base": "Nb", "second": "Ti", "second_percent": 34, "third": "Te", "third_percent": 19, "fourth": null, "fourth_percent": 0}, "nominal_atomic_percent": {"Nb": 14.53, "O": 69.09, "Te": 5.87, "Ti": 10.51}, "method": "One cell of this glass, which learned potentials quenched from the melt and DFT then relaxed. One cell's values scatter about the glass's. Springs kept the hot anions from pairing. So fast a quench leaves more disorder than a real glass has, and the composition may really crystallise or unmix. VASP then calculated the cells in r²SCAN+rVV10 at one k-point, without spin. A cell counts as relaxed if no force is over 0.15 eV/Å. A learned potential proposes how the ions follow a strain or a field, and directions in which it slides are pinned. That can leave one cell's modulus a fifth too high. The moduli are Voigt's averages, an upper bound. Neighbours are counted within 1.32 times the cation's usual distance to its three nearest anions, and their means are over the cations. The mean bond length averages each kind of bond's median. The formation energy is from the elements' crystals and molecules, whose runs had their own cutoff and k-meshes, with no correction. The electrons' responses are plain r²SCAN's. The spectrum is of independent electrons on a finer mesh, with the empty bands raised by HSE06's shift. Tauc's line is fitted where α is 30,000 to 200,000 per cm, and no gap is given where it ends well below the cells' lowest transitions. The index is at 633 nm, from ε∞ in a finite field, with that spectrum's dispersion.", "check_against_measurements": {"summary": "Against measurements on dense films and bulk glasses of oxides and oxynitrides, this method's mean error, and its root-mean-square error in a change, were: density 1% low and 5% (45 cases); Young's modulus 18% low and 21% (29 cases); index 1% high and 3% (34 cases); dielectric constant κ 3% low and 37% (76 cases); Tauc gap 13% low and 23% (31 cases, and 1 with no value). Over amorphous materials of all sorts, they were 1% high and 2% for 50 bond lengths, and 1% high and 13% for 53 coordination numbers. No formation energy or thermal conductivity was compared.", "properties": {"density": {"bar": "met", "least_change_taken_as_resolved": "12%"}, "Young's modulus": {"bar": "missed, with an error in a change of 21% (23% among films), against a bar of 11% and 64% for predicting no change", "least_change_taken_as_resolved": "26%"}, "refractive index": {"bar": "missed, with an error in a change of 4.1% among films, against a bar of 3.5% and 19% for predicting no change", "least_change_taken_as_resolved": "7%"}, "dielectric constant κ": {"bar": "missed, with an error in a change of 37% (45% among films), against a bar of 15% and 90% for predicting no change", "least_change_taken_as_resolved": "57%"}, "Tauc gap": {"bar": "missed, with an error in a change of 23%, against a bar of 9% and 39% for predicting no change", "least_change_taken_as_resolved": "26%"}, "mean bond length": {"bar": "missed, with an error in a change of 2.7% among films, against a bar of 2% and 22% for predicting no change", "least_change_taken_as_resolved": "4%"}, "mean coordination number": {"bar": "missed, with an error in a change of 13% (15% among films), against a bar of 10% and 69% for predicting no change", "least_change_taken_as_resolved": "17%"}}}, "atoms_in_the_cell": {"Nb": 14, "O": 69, "Te": 6, "Ti": 11}, "density_g_per_cm3": 4.548, "youngs_modulus_gpa": 80.878, "mean_coordination": 5.355, "mean_bond_length_angstrom": 1.954, "formation_energy_ev_per_atom": -2.676, "static_dielectric_constant": 26.91, "refractive_index": 2.278, "tauc_gap_ev": 3.854, "bulk_modulus_gpa": 58.756, "shear_modulus_gpa": 31.827, "electronic_dielectric_constant": 4.887, "hse06_gap_between_levels_at_gamma_ev": 3.6, "failures": [], "structure_from_the_learned_potential": {"cubic_cell_side_angstrom": 11.085, "positions_angstrom": {"Nb": [[1.764, 1.973, 1.494], [6.847, 7.573, 4.096], [9.177, 4.769, 3.866], [4.578, 2.623, 3.266], [0.093, 8.914, 6.559], [8.287, 4.189, 8.939], [4.078, 8.883, 3.12], [6.335, 0.128, 1.105], [2.724, 6.817, 5.903], [2.752, 5.505, 2.205], [3.691, 9.448, 7.699], [6.266, 7.08, 7.858], [7.768, 1.52, 7.28], [0.561, 7.369, 3.162]], "O": [[9.42, 3.916, 10.556], [0.869, 0.614, 2.343], [1.07, 8.557, 4.738], [2.683, 0.016, 8.393], [0.481, 1.837, 9.11], [8.366, 1.808, 0.895], [4.923, 10.224, 1.665], [9.518, 8.637, 10.869], [1.988, 6.145, 3.957], [2.564, 6.796, 9.737], [5.786, 1.548, 6.77], [7.483, 11.076, 2.704], [0.78, 6.41, 6.362], [0.01, 2.52, 0.706], [3.023, 7.676, 2.12], [7.577, 5.963, 3.628], [6.847, 8.438, 8.778], [1.593, 4.013, 1.821], [5.622, 7.681, 2.68], [3.713, 7.897, 4.686], [2.15, 0.997, 11.008], [5.381, 3.477, 4.867], [0.213, 9.09, 2.394], [5.459, 9.908, 7.25], [6.541, 7.259, 5.959], [7.283, 10.117, 10.986], [4.231, 7.569, 7.288], [3.952, 9.091, 9.577], [3.637, 5.493, 0.483], [8.223, 8.774, 3.825], [2.706, 2.121, 3.457], [7.953, 3.332, 3.692], [4.728, 0.988, 4.348], [1.221, 4.244, 10.262], [10.397, 6.104, 10.654], [7.407, 3.424, 7.328], [0.87, 6.306, 1.561], [6.122, 1.99, 2.303], [3.246, 2.318, 6.226], [10.611, 3.463, 4.176], [10.268, 4.702, 8.2], [11.066, 10.355, 7.651], [6.746, 3.931, 9.907], [9.302, 5.226, 5.718], [7.49, 0.007, 5.669], [2.022, 8.56, 7.088], [8.867, 2.274, 8.883], [9.363, 1.599, 6.322], [2.713, 10.262, 3.525], [10.296, 10.065, 4.982], [9.484, 1.037, 3.701], [5.157, 6.302, 9.36], [7.478, 0.218, 8.564], [10.848, 7.67, 8.481], [4.056, 3.426, 9.788], [9.726, 0.181, 10.306], [3.546, 10.613, 6.009], [9.757, 4.675, 2.01], [9.588, 7.919, 6.457], [5.634, 9.525, 4.4], [3.778, 2.441, 1.346], [0.566, 2.926, 6.587], [7.816, 5.938, 8.173], [5.73, 1.409, 10.856], [1.038, 0.72, 4.998], [10.128, 6.634, 3.671], [3.642, 5.314, 6.015], [2.273, 4.421, 8.032], [4.114, 4.534, 2.985]], "Te": [[4.162, 7.426, 10.577], [0.052, 7.78, 10.351], [5.31, 3.264, 0.087], [4.821, 3.293, 6.646], [1.183, 0.119, 9.503], [8.568, 9.895, 9.539]], "Ti": [[0.827, 10.303, 3.635], [10.77, 2.062, 5.265], [8.638, 10.508, 4.342], [10.933, 4.648, 0.677], [0.681, 3.556, 8.247], [10.176, 6.191, 6.966], [2.776, 4.853, 9.72], [8.14, 1.829, 2.699], [9.658, 2.007, 10.679], [5.537, 10.815, 5.65], [2.886, 0.941, 5.058]]}}, "structure_relaxed_by_dft": {"cubic_cell_side_angstrom": 11.051, "positions_angstrom": {"Nb": [[1.779, 1.963, 1.475], [6.809, 7.548, 4.068], [9.127, 4.756, 3.866], [4.599, 2.606, 3.26], [0.084, 8.893, 6.547], [8.261, 4.196, 8.907], [4.065, 8.883, 3.079], [6.322, 0.139, 1.068], [2.718, 6.82, 5.872], [2.743, 5.491, 2.205], [3.676, 9.444, 7.682], [6.233, 7.097, 7.837], [7.745, 1.522, 7.249], [0.544, 7.348, 3.158]], "O": [[9.436, 3.867, 10.523], [0.888, 0.602, 2.334], [1.085, 8.548, 4.734], [2.673, 0.058, 8.358], [0.439, 1.807, 9.133], [8.322, 1.786, 0.838], [4.905, 10.187, 1.64], [9.416, 8.54, 10.84], [1.959, 6.136, 3.96], [2.546, 6.793, 9.744], [5.746, 1.524, 6.756], [7.471, 11.035, 2.667], [0.73, 6.468, 6.36], [11.051, 2.479, 0.736], [2.98, 7.66, 2.113], [7.521, 5.912, 3.631], [6.826, 8.397, 8.846], [1.575, 3.993, 1.824], [5.581, 7.633, 2.649], [3.713, 7.866, 4.659], [2.165, 0.978, 10.958], [5.406, 3.465, 4.859], [0.195, 9.062, 2.386], [5.481, 9.812, 7.219], [6.539, 7.279, 5.946], [7.264, 10.091, 10.928], [4.219, 7.556, 7.279], [3.901, 9.081, 9.571], [3.632, 5.468, 0.493], [8.204, 8.724, 3.788], [2.722, 2.106, 3.429], [7.95, 3.267, 3.702], [4.725, 0.979, 4.332], [1.242, 4.2, 10.244], [10.367, 6.065, 10.612], [7.338, 3.431, 7.317], [0.843, 6.279, 1.565], [6.123, 1.956, 2.283], [3.239, 2.34, 6.18], [10.607, 3.475, 4.184], [10.24, 4.69, 8.169], [0.023, 10.359, 7.624], [6.756, 3.944, 9.916], [9.251, 5.211, 5.719], [7.469, 0.006, 5.62], [2.029, 8.552, 7.086], [8.858, 2.284, 8.811], [9.307, 1.629, 6.243], [2.711, 10.237, 3.525], [10.261, 10.031, 4.984], [9.503, 0.994, 3.639], [5.118, 6.276, 9.33], [7.489, 0.192, 8.487], [10.799, 7.686, 8.497], [4.075, 3.444, 9.741], [9.683, 0.134, 10.259], [3.553, 10.587, 6.008], [9.719, 4.651, 2.018], [9.514, 7.923, 6.464], [5.604, 9.492, 4.361], [3.784, 2.458, 1.331], [0.583, 2.868, 6.603], [7.791, 5.933, 8.152], [5.712, 1.443, 10.801], [1.05, 0.71, 4.985], [10.08, 6.616, 3.688], [3.626, 5.31, 5.984], [2.242, 4.432, 8.004], [4.087, 4.519, 2.997]], "Te": [[4.161, 7.418, 10.546], [0.024, 7.754, 10.365], [5.294, 3.284, 0.102], [4.823, 3.28, 6.627], [1.185, 0.094, 9.474], [8.544, 9.809, 9.496]], "Ti": [[0.801, 10.287, 3.626], [10.753, 2.062, 5.245], [8.609, 10.463, 4.293], [10.901, 4.598, 0.683], [0.661, 3.54, 8.248], [10.102, 6.205, 6.962], [2.78, 4.857, 9.68], [8.165, 1.814, 2.648], [9.662, 1.972, 10.603], [5.537, 10.765, 5.647], [2.883, 0.944, 5.037]]}}, "run_times": ["melt and quench on the learned potential PET-MAD-S 1.6 (with VASP's single points, to correct its pressure), 6 runs (97 to 104 atoms): 7,388 to 17,215 s each on 4 vCPUs (AMD EPYC).", "r²SCAN+rVV10 relaxation in VASP, 6 runs (97 to 104 atoms): 583 to 4,071 s each on 16 vCPUs (AMD EPYC, Intel Xeon).", "r²SCAN response to a field in VASP, 4 runs (97 to 104 atoms): 2,131 to 4,624 s each on 16 vCPUs (AMD EPYC).", "r²SCAN+rVV10 force constants in VASP, 4 runs (97 to 104 atoms): 590 to 1,113 s each on 16 vCPUs (AMD EPYC, Intel Xeon).", "r²SCAN+rVV10 elastic constants in VASP, 6 runs (97 to 104 atoms): 999 to 2,283 s each on 16 vCPUs (AMD EPYC, Intel Xeon).", "HSE06 levels in VASP, 4 runs (97 to 104 atoms): 228 to 424 s each on 16 vCPUs (AMD EPYC, Intel Xeon).", "r²SCAN optical spectrum in VASP, 4 runs (97 to 104 atoms): 724 to 1,041 s each on 16 vCPUs (AMD EPYC, Intel Xeon).", "r²SCAN response to a field in VASP (again, by damped steps, as the Born charges had missed their sum rule) (100 atoms): 7,016 s on 16 vCPUs (AMD EPYC)."]}